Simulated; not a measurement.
{"series": "added HBr, on bare GaAs(110)", "what_changes": "the coverage", "about": "These values are gathered from the members' own records, and the series may have further members that aren't given here. A pair of members is compared in the methods that have both. The methods disagree on it if two put it in opposite orders, each by more than any stated margin, and it's otherwise too close to tell if one is within that margin. Signs are counted likewise. A percentage is null where the mean size is within the margin. Agreement between methods doesn't show that they're right.", "quantities": [{"quantity": "the mean energy of HBr(g) → HBr(surface, split or whole), in eV", "methods_and_checks": ["r²SCAN+rVV10, on the lowest structures that a search on learned potentials and DFT's relaxations found. A mean or a change counts from the starting surface. RPBE, rev-vdW-DF2 and HSE06 are single points on the r²SCAN+rVV10 structures and lattice, and of those only rev-vdW-DF2 has dispersion. The cell keeps the untreated lattice, so a modified layer can be strained. Energies have no zero-point, thermal or spin–orbit terms, and none is a barrier. Against measurements, r²SCAN+rVV10 overbound atoms on metals by a mean 12% of their bonds (28% for halogens), where RPBE erred by 5%, and its shifts of levels were off by 38%. Both missed our marks. No binding energy was checked on a semiconductor."], "members": [{"member": "0.7 per nm², or 1/6 for each (1×1) cell of the unreconstructed face", "note": "The added atoms lie on the surface, and break none of its back bonds. Still whole: 0 of the 1 HBr.", "r²SCAN+rVV10": -1.46, "RPBE": -0.82, "rev-vdW-DF2": -1.26, "HSE06": -1.19}, {"member": "2.2 per nm², or 1/2 for each (1×1) cell of the unreconstructed face", "note": "The added atoms lie on the surface, and break none of its back bonds. Still whole: 0 of the 3 HBr.", "r²SCAN+rVV10": -1.58, "RPBE": -0.89, "rev-vdW-DF2": -1.34, "HSE06": -1.29}, {"member": "4.4 per nm², or 1 for each (1×1) cell of the unreconstructed face", "note": "The added atoms lie on the surface, and break none of its back bonds. Still whole: 0 of the 6 HBr.", "r²SCAN+rVV10": -1.65, "RPBE": -0.9, "rev-vdW-DF2": -1.39, "HSE06": -1.35}, {"member": "6.7 per nm², or 3/2 for each (1×1) cell of the unreconstructed face", "note": "Back bonds broken in the cell: 6. Added atoms that lie beneath a neighbour: 0. Atoms other than H, N, O, S and halogens that lie over 1.2 Å from the starting places that they best match: 3 As (up to 6.6 Å; 3 lifted by over 1.5 Å, and at most 3.3) and 3 Ga (up to 5.0 Å; 3 lifted by over 1.5 Å, and at most 2.6). Still whole: 0 of the 9 HBr. New bonds among the surface's own atoms: 3 As–Ga.", "r²SCAN+rVV10": -1.23, "RPBE": -0.59, "rev-vdW-DF2": -1.02, "HSE06": -0.95}, {"member": "8.9 per nm², or 2 for each (1×1) cell of the unreconstructed face", "note": "Back bonds broken in the cell: 11. Added atoms that lie beneath a neighbour: 1. Atoms other than H, N, O, S and halogens that lie over 1.2 Å from the starting places that they best match: 3 As (up to 6.6 Å; 3 lifted by over 1.5 Å, and at most 3.8) and 3 Ga (up to 5.3 Å; 3 lifted by over 1.5 Å, and at most 4.7). Still whole: 0 of the 12 HBr. New bonds among the surface's own atoms: 4 As–Ga.", "r²SCAN+rVV10": -1.12, "RPBE": -0.56, "rev-vdW-DF2": -0.96, "HSE06": -0.86}], "agreement": {"margin": 0.03, "all methods": {"on_each_member's_sign": {"agree": 5, "disagree": 0}, "on_each_pair's_order": {"agree": 8, "disagree": 0, "too_close_to_tell": 2}}, "RPBE against r²SCAN+rVV10": {"on_each_member's_sign": {"agree": 5, "disagree": 0}, "on_each_pair's_order": {"agree": 8, "disagree": 0, "too_close_to_tell": 2}, "mean_difference": 0.656, "mean_absolute_difference_as_percent_of_the_mean_size": 46.6, "mean_absolute_difference_in_changes_between_members_as_percent_of_their_mean_size": 30.5}, "rev-vdW-DF2 against r²SCAN+rVV10": {"on_each_member's_sign": {"agree": 5, "disagree": 0}, "on_each_pair's_order": {"agree": 10, "disagree": 0}, "mean_difference": 0.214, "mean_absolute_difference_as_percent_of_the_mean_size": 15.2, "mean_absolute_difference_in_changes_between_members_as_percent_of_their_mean_size": 17.0}, "HSE06 against r²SCAN+rVV10": {"on_each_member's_sign": {"agree": 5, "disagree": 0}, "on_each_pair's_order": {"agree": 10, "disagree": 0}, "mean_difference": 0.28, "mean_absolute_difference_as_percent_of_the_mean_size": 19.9, "mean_absolute_difference_in_changes_between_members_as_percent_of_their_mean_size": 7.1}}}, {"quantity": "the rise of the vacuum level over the slab's inside, in eV", "methods_and_checks": [{"for": ["0.7 per nm², or 1/6 for each (1×1) cell of the unreconstructed face", "2.2 per nm², or 1/2 for each (1×1) cell of the unreconstructed face", "4.4 per nm², or 1 for each (1×1) cell of the unreconstructed face"], "about": "r²SCAN+rVV10, on the lowest structures that a search on learned potentials and DFT's relaxations found. A mean or a change counts from the starting surface. RPBE, rev-vdW-DF2 and HSE06 are single points on the r²SCAN+rVV10 structures and lattice, and of those only rev-vdW-DF2 has dispersion. The cell keeps the untreated lattice, so a modified layer can be strained. Energies have no zero-point, thermal or spin–orbit terms, and none is a barrier. Against measurements, r²SCAN+rVV10 overbound atoms on metals by a mean 12% of their bonds (28% for halogens), where RPBE erred by 5%, and its shifts of levels were off by 38%. Both missed our marks. No binding energy was checked on a semiconductor."}, {"for": ["6.7 per nm², or 3/2 for each (1×1) cell of the unreconstructed face", "8.9 per nm², or 2 for each (1×1) cell of the unreconstructed face"], "about": "r²SCAN+rVV10, on the lowest structures that a search on learned potentials and DFT's relaxations found. A mean or a change counts from the starting surface. RPBE, rev-vdW-DF2 and HSE06 are single points on the r²SCAN+rVV10 structures and lattice, and of those only rev-vdW-DF2 has dispersion. The cell keeps the untreated lattice, so a modified layer can be strained. Energies have no zero-point, thermal or spin–orbit terms, and none is a barrier. Against measurements, r²SCAN+rVV10 overbound atoms on metals by a mean 12% of their bonds (28% for halogens), where RPBE erred by 5%, and its shifts of levels were off by 38%. Both missed our marks. No binding energy was checked on a semiconductor. A rebuilt layer's shift of levels depends on the structure that its search ended in, which all the methods share. In 76 such layers a second search moved it by a mean 22% (0.24 eV) in r²SCAN+rVV10, and by up to 2 eV, with a change of sign. It moved 78 plain overlayers' shifts by a mean 4%, and seven of those by 0.05 to 0.5 eV."}], "members": [{"member": "0.7 per nm², or 1/6 for each (1×1) cell of the unreconstructed face", "r²SCAN+rVV10": 0.24, "RPBE": 0.25, "rev-vdW-DF2": 0.24, "HSE06": 0.26}, {"member": "2.2 per nm², or 1/2 for each (1×1) cell of the unreconstructed face", "r²SCAN+rVV10": 0.61, "RPBE": 0.64, "rev-vdW-DF2": 0.62, "HSE06": 0.66}, {"member": "4.4 per nm², or 1 for each (1×1) cell of the unreconstructed face", "r²SCAN+rVV10": 0.91, "RPBE": 0.96, "rev-vdW-DF2": 0.92, "HSE06": 0.99}, {"member": "6.7 per nm², or 3/2 for each (1×1) cell of the unreconstructed face", "r²SCAN+rVV10": -0.44, "RPBE": -0.31, "rev-vdW-DF2": -0.33, "HSE06": -0.39}, {"member": "8.9 per nm², or 2 for each (1×1) cell of the unreconstructed face", "r²SCAN+rVV10": 0.99, "RPBE": 1.07, "rev-vdW-DF2": 1.03, "HSE06": 1.08}], "agreement": {"margin": 0.03, "all methods": {"on_each_member's_sign": {"agree": 5, "disagree": 0}, "on_each_pair's_order": {"agree": 10, "disagree": 0}}, "RPBE against r²SCAN+rVV10": {"on_each_member's_sign": {"agree": 5, "disagree": 0}, "on_each_pair's_order": {"agree": 10, "disagree": 0}, "mean_difference": 0.06, "mean_absolute_difference_as_percent_of_the_mean_size": 9.4, "mean_absolute_difference_in_changes_between_members_as_percent_of_their_mean_size": 8.2}, "rev-vdW-DF2 against r²SCAN+rVV10": {"on_each_member's_sign": {"agree": 5, "disagree": 0}, "on_each_pair's_order": {"agree": 10, "disagree": 0}, "mean_difference": 0.034, "mean_absolute_difference_as_percent_of_the_mean_size": 5.3, "mean_absolute_difference_in_changes_between_members_as_percent_of_their_mean_size": 7.1}, "HSE06 against r²SCAN+rVV10": {"on_each_member's_sign": {"agree": 5, "disagree": 0}, "on_each_pair's_order": {"agree": 10, "disagree": 0}, "mean_difference": 0.058, "mean_absolute_difference_as_percent_of_the_mean_size": 9.1, "mean_absolute_difference_in_changes_between_members_as_percent_of_their_mean_size": 4.8}}}, {"quantity": "the energy to take off GaBr(g), in eV", "methods_and_checks": ["r²SCAN+rVV10. Each value is one local removal from the lowest structure that a search found, with ligands from within 5 Å. What stays behind was only relaxed, so a value is an upper bound, and can jump by several eV between members with the atom that was within reach and how well its hole heals. All the methods share those structures, so their agreement doesn't make such a jump a trend in etching. None has been checked against a measurement. RPBE, rev-vdW-DF2 and HSE06 are single points on the r²SCAN+rVV10 structures and lattice, and of those only rev-vdW-DF2 has dispersion. The cell keeps the untreated lattice, so a modified layer can be strained. Energies have no zero-point, thermal or spin–orbit terms, and none is a barrier."], "members": [{"member": "0.7 per nm², or 1/6 for each (1×1) cell of the unreconstructed face", "note": "Bonds cut: 3 As–Ga. It had 1 of its 1 ligand already.", "r²SCAN+rVV10": 2.9, "RPBE": 1.44, "rev-vdW-DF2": 2.1, "HSE06": 2.41}, {"member": "2.2 per nm², or 1/2 for each (1×1) cell of the unreconstructed face", "note": "Bonds cut: 3 As–Ga. It had 1 of its 1 ligand already.", "r²SCAN+rVV10": 3.03, "RPBE": 1.48, "rev-vdW-DF2": 2.19, "HSE06": 2.52}, {"member": "4.4 per nm², or 1 for each (1×1) cell of the unreconstructed face", "note": "Bonds cut: 3 As–Ga. It had 1 of its 1 ligand already.", "r²SCAN+rVV10": 3.67, "RPBE": 1.89, "rev-vdW-DF2": 2.76, "HSE06": 3.08}, {"member": "6.7 per nm², or 3/2 for each (1×1) cell of the unreconstructed face", "note": "Bonds cut: 3 As–Ga. It had 1 of its 1 ligand already.", "r²SCAN+rVV10": 2.4, "RPBE": 0.83, "rev-vdW-DF2": 1.64, "HSE06": 1.82}], "agreement": {"margin": 0.03, "all methods": {"on_each_member's_sign": {"agree": 4, "disagree": 0}, "on_each_pair's_order": {"agree": 6, "disagree": 0}}, "RPBE against r²SCAN+rVV10": {"on_each_member's_sign": {"agree": 4, "disagree": 0}, "on_each_pair's_order": {"agree": 6, "disagree": 0}, "mean_difference": -1.59, "mean_absolute_difference_as_percent_of_the_mean_size": 53.0, "mean_absolute_difference_in_changes_between_members_as_percent_of_their_mean_size": 24.9}, "rev-vdW-DF2 against r²SCAN+rVV10": {"on_each_member's_sign": {"agree": 4, "disagree": 0}, "on_each_pair's_order": {"agree": 6, "disagree": 0}, "mean_difference": -0.827, "mean_absolute_difference_as_percent_of_the_mean_size": 27.6, "mean_absolute_difference_in_changes_between_members_as_percent_of_their_mean_size": 12.4}, "HSE06 against r²SCAN+rVV10": {"on_each_member's_sign": {"agree": 4, "disagree": 0}, "on_each_pair's_order": {"agree": 6, "disagree": 0}, "mean_difference": -0.542, "mean_absolute_difference_as_percent_of_the_mean_size": 18.1, "mean_absolute_difference_in_changes_between_members_as_percent_of_their_mean_size": 9.4}}}, {"quantity": "the energy to take off GaBr₃(g), in eV", "methods_and_checks": ["r²SCAN+rVV10. Each value is one local removal from the lowest structure that a search found, with ligands from within 5 Å. What stays behind was only relaxed, so a value is an upper bound, and can jump by several eV between members with the atom that was within reach and how well its hole heals. All the methods share those structures, so their agreement doesn't make such a jump a trend in etching. None has been checked against a measurement. RPBE, rev-vdW-DF2 and HSE06 are single points on the r²SCAN+rVV10 structures and lattice, and of those only rev-vdW-DF2 has dispersion. The cell keeps the untreated lattice, so a modified layer can be strained. Energies have no zero-point, thermal or spin–orbit terms, and none is a barrier."], "members": [{"member": "2.2 per nm², or 1/2 for each (1×1) cell of the unreconstructed face", "note": "Bonds cut: 3 As–Ga and 2 Ga–Br. It had 1 of its 3 ligands, and took 2 from other atoms.", "r²SCAN+rVV10": 3.41, "RPBE": 1.64, "rev-vdW-DF2": 2.84, "HSE06": 2.67}, {"member": "4.4 per nm², or 1 for each (1×1) cell of the unreconstructed face", "note": "Bonds cut: 3 As–Ga and 2 Ga–Br. It had 1 of its 3 ligands, and took 2 from other atoms.", "r²SCAN+rVV10": 3.8, "RPBE": 1.77, "rev-vdW-DF2": 3.12, "HSE06": 2.97}, {"member": "6.7 per nm², or 3/2 for each (1×1) cell of the unreconstructed face", "note": "Bonds cut: 2 Ga–Br and 3 As–Ga. It had 1 of its 3 ligands, and took 2 from other atoms. With the rest in its lowest known form it would be 2.06 eV in r²SCAN+rVV10.", "r²SCAN+rVV10": 2.77, "RPBE": 0.34, "rev-vdW-DF2": 2.09, "HSE06": 1.77}, {"member": "8.9 per nm², or 2 for each (1×1) cell of the unreconstructed face", "note": "Bonds cut: 5 Ga–Br. It had 3 of its 3 ligands, but by the net change it left 2 of those behind, and took 2 from other atoms.", "r²SCAN+rVV10": 1.35, "RPBE": 0.15, "rev-vdW-DF2": 1.2, "HSE06": 0.68}], "agreement": {"margin": 0.03, "all methods": {"on_each_member's_sign": {"agree": 4, "disagree": 0}, "on_each_pair's_order": {"agree": 6, "disagree": 0}}, "RPBE against r²SCAN+rVV10": {"on_each_member's_sign": {"agree": 4, "disagree": 0}, "on_each_pair's_order": {"agree": 6, "disagree": 0}, "mean_difference": -1.86, "mean_absolute_difference_as_percent_of_the_mean_size": 65.6, "mean_absolute_difference_in_changes_between_members_as_percent_of_their_mean_size": 49.4}, "rev-vdW-DF2 against r²SCAN+rVV10": {"on_each_member's_sign": {"agree": 4, "disagree": 0}, "on_each_pair's_order": {"agree": 6, "disagree": 0}, "mean_difference": -0.52, "mean_absolute_difference_as_percent_of_the_mean_size": 18.4, "mean_absolute_difference_in_changes_between_members_as_percent_of_their_mean_size": 21.3}, "HSE06 against r²SCAN+rVV10": {"on_each_member's_sign": {"agree": 4, "disagree": 0}, "on_each_pair's_order": {"agree": 6, "disagree": 0}, "mean_difference": -0.81, "mean_absolute_difference_as_percent_of_the_mean_size": 28.6, "mean_absolute_difference_in_changes_between_members_as_percent_of_their_mean_size": 13.5}}}, {"quantity": "the energy to take off AsBr₃(g), in eV", "methods_and_checks": ["r²SCAN+rVV10. Each value is one local removal from the lowest structure that a search found, with ligands from within 5 Å. What stays behind was only relaxed, so a value is an upper bound, and can jump by several eV between members with the atom that was within reach and how well its hole heals. All the methods share those structures, so their agreement doesn't make such a jump a trend in etching. None has been checked against a measurement. RPBE, rev-vdW-DF2 and HSE06 are single points on the r²SCAN+rVV10 structures and lattice, and of those only rev-vdW-DF2 has dispersion. The cell keeps the untreated lattice, so a modified layer can be strained. Energies have no zero-point, thermal or spin–orbit terms, and none is a barrier."], "members": [{"member": "2.2 per nm², or 1/2 for each (1×1) cell of the unreconstructed face", "note": "Bonds cut: 3 As–Ga, 1 As–H and 3 Ga–Br. It had none of its 3 ligands, and took 3 from other atoms. With the rest in its lowest known form it would be 5.47 eV in r²SCAN+rVV10.", "r²SCAN+rVV10": 6.34, "RPBE": 3.79, "rev-vdW-DF2": 4.95, "HSE06": 5.51}, {"member": "4.4 per nm², or 1 for each (1×1) cell of the unreconstructed face", "note": "Bonds cut: 3 As–Ga, 1 As–H and 3 Ga–Br. It had none of its 3 ligands, and took 3 from other atoms.", "r²SCAN+rVV10": 6.28, "RPBE": 3.33, "rev-vdW-DF2": 4.77, "HSE06": 5.29}, {"member": "6.7 per nm², or 3/2 for each (1×1) cell of the unreconstructed face", "note": "Bonds cut: 2 As–Ga, 2 As–H and 3 Ga–Br. It had none of its 3 ligands, and took 3 from other atoms.", "r²SCAN+rVV10": 4.4, "RPBE": 2.05, "rev-vdW-DF2": 3.35, "HSE06": 3.54}], "agreement": {"margin": 0.03, "all methods": {"on_each_member's_sign": {"agree": 3, "disagree": 0}, "on_each_pair's_order": {"agree": 3, "disagree": 0}}, "RPBE against r²SCAN+rVV10": {"on_each_member's_sign": {"agree": 3, "disagree": 0}, "on_each_pair's_order": {"agree": 3, "disagree": 0}, "mean_difference": -2.62, "mean_absolute_difference_as_percent_of_the_mean_size": 46.1, "mean_absolute_difference_in_changes_between_members_as_percent_of_their_mean_size": 30.9}, "rev-vdW-DF2 against r²SCAN+rVV10": {"on_each_member's_sign": {"agree": 3, "disagree": 0}, "on_each_pair's_order": {"agree": 3, "disagree": 0}, "mean_difference": -1.32, "mean_absolute_difference_as_percent_of_the_mean_size": 23.2, "mean_absolute_difference_in_changes_between_members_as_percent_of_their_mean_size": 23.7}, "HSE06 against r²SCAN+rVV10": {"on_each_member's_sign": {"agree": 3, "disagree": 0}, "on_each_pair's_order": {"agree": 3, "disagree": 0}, "mean_difference": -0.893, "mean_absolute_difference_as_percent_of_the_mean_size": 15.7, "mean_absolute_difference_in_changes_between_members_as_percent_of_their_mean_size": 8.2}}}]}